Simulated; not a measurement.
{"formula": "Rb3K3Te2S4", "space_group": "P-62m", "property": "effective masses", "method": {"name": "r²SCAN+rVV10 without spin–orbit coupling or phonons, as the bare bands' conductivity masses, averaged over each edge's carriers at 300 K", "program": "The DFT code and BoltzTraP2 26.3.1", "known_error": "In our tests against HSE06 with spin–orbit coupling, r²SCAN's mean masses were 8% off for the electrons of 12 semiconductors and 13% off for the holes of nine, which were mostly too light."}, "notes": ["A carrier's mass is the harmonic mean over directions.", "The distance to the next band is the least at one k-point, among the states within 0.1 eV of the edge.", "Spin–orbit coupling on its heavy atoms can change the masses markedly.", "Spin–orbit coupling splits a degenerate valence top, and can make the holes' density-of-states mass lighter.", "Values are capped at 50 mₑ. A heavier mass is only rough, and the interpolation's noise can make it far too light.", "The remaining notes are on the crystal's structure and ground state.", "Without spin–orbit coupling, a narrow gap in r²SCAN+rVV10 of a compound of Sb, Te, Hg or Tl can be too wide as well as too narrow.", "With spin–orbit coupling a gap in r²SCAN+rVV10 is usually too narrow, so it needn't be nearer the real one than the gap without."], "values": {"electron_mass_mₑ": 0.22, "electron_masses_by_direction_mₑ": {"in the ab plane": "over 50", "along c": 0.072}, "electron_density_of_states_mass_mₑ": 2.7, "effective_density_of_conduction_states_at_300_K_per_cm3": 1.1e+20, "conduction_bottom_at": "A", "distance_to_the_next_conduction_band_eV": 0.71, "hole_mass_mₑ": 1.6, "hole_masses_by_direction_mₑ": {"in the ab plane": 7.8, "along c": 0.62}, "hole_density_of_states_mass_mₑ": 4.0, "effective_density_of_valence_states_at_300_K_per_cm3": 2e+20, "valence_top_at": "Γ", "distance_to_the_next_valence_band_eV": 0.0}, "structure": {"cell": {"a": 8.91, "c": 6.272}, "sites": [["Rb", "3f", 0.382, 0, 0], ["K", "3g", 0.6614, 0, 0.5], ["Te", "2e", 0, 0, 0.2218], ["S", "4h", "1/3", "2/3", 0.3293]], "relaxed_in": "r²SCAN+rVV10", "starting_structure": "a calculated one from the Open Quantum Materials Database"}, "ground_state": {"method": "r²SCAN+rVV10", "program": "dft", "energy_above_hull_meV_per_atom": 30, "magnetic_order": "none"}, "notes_on_the_results": {"notes": ["Electrons, whose edge lies at A: 190 mₑ in the ab plane and 0.072 along c, with a harmonic mean of 0.22. Their density-of-states mass, with all bands and valleys, is 2.72 mₑ. At the edge's own wavevector, the next band lies 0.78 eV higher. Among the states within 0.1 eV of the edge, that vertical distance falls to about 0.71 eV.", "Two bands meet at the valence top, to within 5 meV."]}, "run_times": {"this_property": ["r²SCAN+rVV10 single point with band energies, 6 runs (12 atoms, 80 k-points): from 5 s (bands at 20 k-points) to 46 s (bands at 320 k-points) on 16 vCPUs, summing to 2.8 min.", "BoltzTraP2, band interpolation and Boltzmann transport (12 atoms, 7 bands, 590 irreducible k-points): 12 s on 4 vCPUs (AMD EPYC).", "Together these used 46 vCPU-minutes."]}}